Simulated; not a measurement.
{"formula": "HfAu2", "space_group": "I4/mmm", "property": "formation and cohesive energy", "units": {"formation energy": "eV per atom", "cohesive energy": "eV per atom"}, "notes": ["These energies are for 0 K, without zero-point motion, and without spin–orbit coupling unless their method names it.", "The starting structure is a calculated one from the Materials Project, with 3 atoms in the primitive cell.", "Each ground state has the lowest of a few collinear magnetic orders, which needn't be the real crystal's.", "A method without structure_from relaxed the crystal itself. Its time sums all of its runs on this crystal, with any search of magnetic orders. A method with structure_from starts from that ground state, whose runs its time leaves out, and so does one with relaxed_again_from, which then relaxes the crystal by its own method. Runs on elements and free atoms, which many crystals share, are mostly left out too. Machines differ, so like runs' times can differ severalfold. K-points are counted before symmetry."], "notes_on_several_methods": [{"methods": ["r²SCAN in our DFT code", "r²SCAN in VASP 6.6.1", "r²SCAN+rVV10", "r²SCAN+rVV10, corrected for spin–orbit coupling", "r²SCAN, corrected for spin–orbit coupling"], "note": "In tests, the formation energies of hafnium's oxides and nitrides differed by up to 0.07 eV per atom between programs that used the same functional."}], "calculated": {"learned potentials": [{"method": "MACE-MPA-0 (a learned potential that was trained on PBE), at its own relaxed structure and not DFT's", "program": "UPET 0.3.1; MACE 0.3.16; ASE 3.30", "values": {"formation energy": -0.57}, "vCPU_hours": 0.29, "longest_run": "The learned potentials MACE-MPA-0, PET-MAD, PET-OMat and PET-OMATPES, relaxation in each (2 atoms): 31 s on 4 vCPUs (AMD EPYC)", "time_is_shared_with": ["PET-OMATPES", "PET-OMat"]}, {"method": "PET-OMat (a learned potential that was trained on PBE), at its own relaxed structure and not DFT's", "program": "UPET 0.3.1; MACE 0.3.16; ASE 3.30", "values": {"formation energy": -0.607}, "vCPU_hours": 0.29, "longest_run": "The learned potentials MACE-MPA-0, PET-MAD, PET-OMat and PET-OMATPES, relaxation in each (2 atoms): 31 s on 4 vCPUs (AMD EPYC)", "time_is_shared_with": ["PET-OMATPES", "MACE-MPA-0"]}, {"method": "PET-OMATPES (a learned potential that was trained on r²SCAN), at its own relaxed structure and not DFT's", "program": "UPET 0.3.1; MACE 0.3.16; ASE 3.30", "values": {"formation energy": -0.615}, "vCPU_hours": 0.29, "longest_run": "The learned potentials MACE-MPA-0, PET-MAD, PET-OMat and PET-OMATPES, relaxation in each (2 atoms): 31 s on 4 vCPUs (AMD EPYC)", "time_is_shared_with": ["PET-OMat", "MACE-MPA-0"]}], "the local density approximation": [{"method": "LDA", "program": "our DFT code", "notes": ["Its PAW files were made for PBE, and in tests two programs' LDA formation energies typically differed by 0.01 eV per atom, and by 0.02 in oxides."], "values": {"formation energy": -0.638}, "magnetic_order": "none", "vCPU_hours": 0.048, "longest_run": "Our DFT code, LDA relaxation (3 atoms, 4,000 k-points, 4 steps): 12 s on 4 vCPUs (AMD EPYC)"}], "GGAs": [{"method": "AM05", "program": "VASP 6.6.1", "values": {"formation energy": -0.601}, "magnetic_order": "none"}, {"method": "BLYP", "program": "our DFT code", "values": {"formation energy": -0.561}, "magnetic_order": "none", "vCPU_hours": 0.082, "longest_run": "Our DFT code, BLYP relaxation (3 atoms, 3,888 k-points, 5 steps): 12 s on 4 vCPUs (AMD EPYC)"}, {"method": "PBE", "program": "VASP 6.6.1", "values": {"formation energy": -0.572}, "magnetic_order": "none"}, {"method": "PBE", "program": "our DFT code", "values": {"formation energy": -0.569}, "magnetic_order": "none", "vCPU_hours": 0.079, "longest_run": "Our DFT code, PBE relaxation (3 atoms, 4,000 k-points, 4 steps): 13 s on 4 vCPUs (AMD EPYC)"}, {"method": "PBEsol", "program": "our DFT code", "values": {"formation energy": -0.611}, "magnetic_order": "none", "vCPU_hours": 0.042, "longest_run": "Our DFT code, PBEsol relaxation (3 atoms, 4,000 k-points, 4 steps): 10 s on 4 vCPUs (AMD EPYC)"}, {"method": "PBEsol", "program": "VASP 6.6.1", "values": {"formation energy": -0.614}, "magnetic_order": "none"}, {"method": "revPBE", "program": "our DFT code", "values": {"formation energy": -0.551}, "magnetic_order": "none", "vCPU_hours": 0.087, "longest_run": "Our DFT code, revPBE single point (6 atoms, 288 k-points, spin-polarised, light settings): 11 s on 4 vCPUs (AMD EPYC)"}, {"method": "RPBE", "program": "our DFT code", "values": {"formation energy": -0.543}, "magnetic_order": "none", "vCPU_hours": 0.11, "longest_run": "Our DFT code, RPBE single point (6 atoms, 288 k-points, spin-polarised, light settings): 15 s on 4 vCPUs (AMD EPYC)"}], "GGAs with dispersion forces": [{"method": "BEEF-vdW", "program": "VASP 6.6.1", "values": {"formation energy": -0.481}, "magnetic_order": "none"}, {"method": "optB86b-vdW", "program": "VASP 6.6.1", "values": {"formation energy": -0.6}, "magnetic_order": "none"}, {"method": "optB88-vdW", "program": "VASP 6.6.1", "values": {"formation energy": -0.593}, "magnetic_order": "none"}, {"method": "PBE+D3", "program": "our DFT code", "values": {"formation energy": -0.583}, "magnetic_order": "none", "vCPU_hours": 0.047, "longest_run": "Our DFT code, PBE+D3 relaxation (3 atoms, 4,000 k-points, 4 steps): 11 s on 4 vCPUs (AMD EPYC)"}, {"method": "rev-vdW-DF2", "program": "VASP 6.6.1", "values": {"formation energy": -0.599}, "magnetic_order": "none"}, {"method": "revPBE+D3", "program": "our DFT code", "values": {"formation energy": -0.571}, "magnetic_order": "none", "vCPU_hours": 0.051, "longest_run": "Our DFT code, revPBE+D3 relaxation (3 atoms, 4,000 k-points, 5 steps): 15 s on 4 vCPUs (AMD EPYC)"}, {"method": "rVV10", "program": "VASP 6.6.1", "values": {"formation energy": -0.539}, "magnetic_order": "none"}, {"method": "vdW-DF-cx", "program": "VASP 6.6.1", "values": {"formation energy": -0.611}, "magnetic_order": "none"}, {"method": "vdW-DF2", "program": "VASP 6.6.1", "values": {"formation energy": -0.489}, "magnetic_order": "none"}, {"method": "vdW-DF3-opt2", "program": "VASP 6.6.1", "values": {"formation energy": -0.603}, "magnetic_order": "none"}, {"method": "BEEF-vdW, with its ensemble's spread", "program": "VASP 6.6.1", "relaxed_again_from": "r²SCAN", "uncertainty_of_the_calculation": {"formation energy": 0.17}, "values": {"formation energy": -0.481}}], "meta-GGAs": [{"method": "LAK", "program": "VASP 6.6.1", "values": {"formation energy": -0.469}, "magnetic_order": "ferromagnetic, undecided"}, {"method": "MS2", "program": "VASP 6.6.1", "values": {"formation energy": -0.607}, "magnetic_order": "none"}, {"method": "OFR2", "program": "VASP 6.6.1", "notes": ["In our tests this functional took one or more elements, which it isn't run on, to energies that seem too low by over 0.1 eV per atom. A compound could do the same."], "values": {"formation energy": -0.593}, "magnetic_order": "none"}, {"method": "revTPSS", "program": "VASP 6.6.1", "notes": ["In our tests this functional took one or more elements, which it isn't run on, to energies that seem too low by over 0.1 eV per atom. A compound could do the same."], "values": {"formation energy": -0.575}, "magnetic_order": "none"}, {"method": "r²SCAN", "program": "our DFT code", "values": {"formation energy": -0.596, "cohesive energy": 5.0}, "magnetic_order": "ferromagnetic, undecided", "vCPU_hours": 0.32, "H100_GPU_hours": 0.0012, "longest_run": "Our DFT code, r²SCAN single point with band energies (3 atoms, 4,000 k-points, bands at 348 k-points, spin-polarised): 29 s on 16 vCPUs (Intel Xeon)"}, {"method": "r²SCAN", "program": "VASP 6.6.1", "values": {"formation energy": -0.602, "cohesive energy": 5.01}, "magnetic_order": "ferromagnetic, undecided"}, {"method": "r²SCAN", "program": "ABINIT 10.8.3", "values": {"formation energy": -0.61}, "magnetic_order": "ferromagnetic, undecided"}, {"method": "r²SCAN+D3", "program": "our DFT code", "values": {"formation energy": -0.604}, "magnetic_order": "ferromagnetic, undecided", "vCPU_hours": 0.27, "longest_run": "Our DFT code, r²SCAN+D3 single point (6 atoms, 288 k-points, spin-polarised, light settings): 23 s on 4 vCPUs (AMD EPYC)"}, {"method": "r²SCAN+D4", "program": "our DFT code", "values": {"formation energy": -0.591}, "magnetic_order": "ferromagnetic, undecided", "vCPU_hours": 0.24, "longest_run": "Our DFT code, r²SCAN+D4 single point (6 atoms, 288 k-points, spin-polarised, light settings): 24 s on 4 vCPUs (AMD EPYC)"}, {"method": "r²SCAN+rVV10", "program": "our DFT code", "values": {"formation energy": -0.606, "cohesive energy": 5.38}, "magnetic_order": "ferromagnetic, undecided", "vCPU_hours": 0.32, "longest_run": "Our DFT code, r²SCAN+rVV10 single point (6 atoms, 288 k-points, spin-polarised, light settings): 34 s on 4 vCPUs (AMD EPYC)"}, {"method": "SCAN", "program": "VASP 6.6.1", "values": {"formation energy": -0.758}, "magnetic_order": "none"}, {"method": "r²SCAN+rVV10, corrected for spin–orbit coupling", "program": "our DFT code", "structure_from": "r²SCAN+rVV10", "spin_orbit_shift_from": {"formation energy": "r²SCAN+rVV10+SOC in our DFT code", "cohesive energy": "r²SCAN+rVV10+SOC in our DFT code"}, "values": {"formation energy": -0.641}, "vCPU_hours": 0.25, "longest_run": "Our DFT code, r²SCAN+rVV10+SOC single point with density of states (3 atoms, 3,087 k-points): 57 s on 16 vCPUs (AMD EPYC)"}, {"method": "r²SCAN, corrected for spin–orbit coupling", "program": "our DFT code", "structure_from": "r²SCAN", "spin_orbit_shift_from": {"formation energy": "r²SCAN+SOC in our DFT code", "cohesive energy": "r²SCAN+SOC in our DFT code"}, "values": {"formation energy": -0.631}, "vCPU_hours": 0.13, "longest_run": "Our DFT code, r²SCAN+SOC single point with density of states (3 atoms, 3,087 k-points): 29 s on 16 vCPUs (AMD EPYC)"}], "hybrid functionals": [{"method": "B3LYP", "program": "our DFT code", "values": {"formation energy": -0.562}, "magnetic_order": "none", "vCPU_hours": 2.1, "H100_GPU_hours": 0.0012, "longest_run": "Our DFT code, B3LYP relaxation (3 atoms, 432 k-points, 6 steps): 3.5 min on 16 vCPUs (Intel Xeon)"}, {"method": "HSE06", "program": "our DFT code", "values": {"formation energy": -0.576}, "magnetic_order": "ferromagnetic, too faint to trust", "vCPU_hours": 2.0, "H100_GPU_hours": 0.0012, "longest_run": "Our DFT code, HSE06 relaxation (3 atoms, 432 k-points, spin-polarised, 4 steps): 2.6 min on 16 vCPUs (AMD EPYC)"}, {"method": "HSE06", "program": "VASP 6.6.1", "values": {"formation energy": -0.564}, "magnetic_order": "none"}, {"method": "HSE06+D3", "program": "our DFT code", "values": {"formation energy": -0.608}, "magnetic_order": "ferromagnetic, too faint to trust", "vCPU_hours": 53, "longest_run": "Our DFT code, HSE06+D3 relaxation (3 atoms, 512 k-points, spin-polarised, 5 steps): 2.5 h on 16 vCPUs (Intel Xeon)"}, {"method": "HSEsol", "program": "our DFT code", "values": {"formation energy": -0.607}, "magnetic_order": "ferromagnetic, too faint to trust", "vCPU_hours": 3.3, "H100_GPU_hours": 0.0012, "longest_run": "Our DFT code, HSEsol relaxation (3 atoms, 432 k-points, spin-polarised, 5 steps): 7.1 min on 16 vCPUs (AMD EPYC)"}, {"method": "PBE0", "program": "our DFT code", "values": {"formation energy": -0.576}, "magnetic_order": "none", "vCPU_hours": 2.9, "H100_GPU_hours": 0.0012, "longest_run": "Our DFT code, PBE0 relaxation (3 atoms, 432 k-points, 4 steps): 4.2 min on 16 vCPUs (AMD EPYC)"}, {"method": "r²SCAN0", "program": "our DFT code", "values": {"formation energy": -0.613}, "magnetic_order": "ferromagnetic", "vCPU_hours": 3.3, "H100_GPU_hours": 0.0012, "longest_run": "Our DFT code, r²SCAN0 relaxation (3 atoms, 432 k-points, spin-polarised, 4 steps): 4.8 min on 16 vCPUs (AMD EPYC)"}, {"method": "r²SCANh", "program": "our DFT code", "values": {"formation energy": -0.603}, "magnetic_order": "ferromagnetic", "vCPU_hours": 3.8, "H100_GPU_hours": 0.0012, "longest_run": "Our DFT code, r²SCANh single point (3 atoms, 432 k-points, spin-polarised): 4.9 min on 16 vCPUs (Intel Xeon)"}, {"method": "HSE06, corrected for spin–orbit coupling", "program": "our DFT code", "structure_from": "HSE06", "spin_orbit_shift_from": {"formation energy": "r²SCAN+SOC in our DFT code"}, "values": {"formation energy": -0.612}, "vCPU_hours": 0.18, "longest_run": "Our DFT code, r²SCAN+SOC single point with density of states (3 atoms, 3,087 k-points): 40 s on 16 vCPUs (AMD EPYC)"}], "the RPA": [{"method": "RPA", "program": "VASP 6.6.1", "structure_from": "r²SCAN", "magnetic_order_of_its_ground_state": "ferromagnetic, undecided", "uncertainty_of_the_calculation": {"formation energy": 0.03, "cohesive energy": 0.12}, "notes": ["The RPA's orbitals, r²SCAN's and not PBEsol's, were chosen here partly because they matched measured energies and volumes slightly better, in tests that may have included this crystal."], "values": {"formation energy": -0.54, "cohesive energy": 4.85}}]}, "without_a_value": [{"methods": ["r²SCAN-L in VASP"], "why": "It gave no result. The electrons settled in another state when the bands were calculated."}, {"methods": ["AFQMC on cohesion, on r²SCAN in our DFT code"], "why": "Our set-up doesn't run it: AFQMC isn't set up for Hf, for want of an atomic dataset with which its Hartree–Fock and RPA parts are known to be sound."}, {"methods": ["diffusion Monte Carlo on cohesion, on r²SCAN in our DFT code"], "why": "Our set-up doesn't run it: This tool has no energy for a free atom of Hf."}]}